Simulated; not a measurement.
{"formula": "SrO", "space_group": "Fm-3m", "property": "barrier to an ion's migration", "of": {"ion": "Sr", "charge": 2, "mechanism": "vacancy", "path": "the easiest"}, "method": {"name": "r²SCAN in a supercell, on paths from nudged elastic bands in the learned potential PET-MAD", "program": "The DFT code, with UPET 0.3.1 and ASE 3.30 for the paths", "known_error": "For doubly charged ions in crystals without moments we have compared only four barriers with measurements, which plain r²SCAN missed by 0.1 to 0.3 eV, three of them too low."}, "notes": ["The barrier is the least energy, above the lowest form of one isolated vacancy, at which the hops that were found join into an endless path. The energy to make the vacancy, its binding to other defects, and zero-point motion are left out.", "The supercell has 54 atoms and repeats every 10.9 Å, with the crystal's lattice held. The vacancy is made by removing Sr²⁺, against a uniform background charge, so no polaron goes with it.", "The potential's own values, the neighbours at the saddle and the size corrections come from structures that the learned potential PET-MAD relaxed and DFT didn't. The potential was trained on r²SCAN, and has no notion of charge.", "Each energy has its own size correction, for the strain between the defect and its periodic copies, which the potential finds in a cell of 324 atoms. By a sum over point charges, the charge's interaction with its copies makes the barrier too high by about 0.9 eV divided by the static permittivity, which wasn't calculated.", "Fixed settings of the search for hops, unless a run says otherwise: BFGS relaxes the defect's forms to 0.015 eV/Å or for 150 steps, whichever comes first. A band starts with 5 to 9 images between its ends, and has springs of 1 eV/Å² and the improved tangent. FIRE moves it to 0.3 eV/Å or for 25 steps, and then, with its top image climbing and looser limits for the others, to 0.04 eV/Å or for 80 steps. A band that passes a resting place is split there. A top image that hasn't settled is then moved on its own, by BFGS. A hop is given up if its ends relax to other places, if over 0.12 eV/Å is left on its top image, or if an atom jumps over 2.2 Å between images. In a larger cell BFGS relaxes each form and saddle to 0.01 eV/Å or for 110 steps, with a saddle kept from moving along its band. Any band still running 120 minutes into the search is stopped, and so is any relaxation at 180 minutes.", "Fixed settings of DFT's correction of a hop: it takes up to 10 quasi-Newton steps, which start from the potential's force constants and move no atom over 0.2 Å. They end once the next is predicted to change the energy by under 0.02 eV, or 0.06 after the last that is allowed, and that change is added. A saddle whose first forces reach 0.15 eV/Å (rms) is also tested by a step off it, if any step is left.", "The remaining notes are on the crystal's structure and ground state.", "The gap in r²SCAN is typically 20 to 30% too narrow, by our tests."], "caution": "Some of these results are doubtful; see the notes after them.", "structure": {"cell": {"a": 5.16}, "sites": [["Sr", "4a", 0, 0, 0], ["O", "4b", 0.5, 0.5, 0.5]], "relaxed_in": "r²SCAN", "starting_structure": "a measured one from the Crystallography Open Database"}, "values": {"barrier_eV": 1.76, "path_crosses_the_crystal": "in all three directions", "hops_calculated_in_DFT": [{"between": "two Sr sites", "length_Å": 3.65, "direction": "along ⟨110⟩", "saddle_above_the_lowest_form_eV": 1.76}], "neighbours_of_the_moving_ion": {"at_the_limiting_saddle": "2 O at 2.26 Å, 2 more O at 2.72 Å and 4 Sr at 3.07 to 3.57 Å", "nearest_other_atom_there": "O at 3.57 Å", "nearest_O_there_had_they_not_moved": "1.87 Å", "nearest_O_when_it_is_on_its_lattice_site": "6 at 2.58 Å"}, "size_correction_in_the_barrier_eV": -0.06, "by_the_learned_potential_alone": {"barrier_eV": 1.84, "energies_along_the_limiting_hop_without_size_correction_eV": [0.0, 0.32, 1.0, 1.66, 1.9, 1.7, 1.05, 0.33, 0.0], "limiting_hop_bows_by_Å": 0.4}}, "ground_state": {"method": "r²SCAN", "program": "dft", "energy_above_hull_meV_per_atom": 0, "magnetic_order": "none"}, "notes_on_the_results": {"notes": ["For the vacancy and the saddle, DFT's energy is that of a structure which the potential relaxed and DFT didn't, since DFT's forces on it were already small.", "On the potential's vacancy and saddle, r²SCAN found forces of 0.04 eV/Å (rms), so small that the energy to be gained by relaxing was only estimated.", "In the supercell the potential has 1.90 eV for the saddle that limits its own easiest path, and on the same structures, with no atom moved, a second potential, PET-OMat, has 1.80 eV.", "The search follows a limited number of forms and hops, and can miss a lower path. Of 2 candidate hops, 1 was followed to a saddle.", "The remaining notes are on the crystal's structure and ground state.", "Learned potentials relaxed some other structures of this formula and put them higher, and DFT didn't calculate them, so one may still be lower."]}, "run_times": {"this_property": ["The learned potential PET-MAD, relaxations and nudged elastic bands for a vacancy's hops (53 atoms, at least 1 path, minima and saddles relaxed again with 323 atoms): 55 s on 16 vCPUs (Intel Xeon).", "The learned potential PET-MAD, finite-difference Hessian to precondition DFT's steps, 2 runs (53 atoms): 26 s each on 4 vCPUs (AMD EPYC).", "r²SCAN single point, 2 runs (53 atoms, 1 k-point, charged cell): 22 to 24 s each on 4 vCPUs (Intel Xeon).", "Together these used 21 vCPU-minutes."]}}